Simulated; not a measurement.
{"formula": "DyIr2B2", "space_group": "Fddd", "property": "surface energy and work function", "of": {"face": "(1 1 1)", "termination": "Dy, with B at 0.31 Å beneath it as cut"}, "method": {"name": "r²SCAN on a slab", "program": "our DFT code", "known_error": "In our r²SCAN tests, work functions were 0.2 eV too low on average and up to 0.7 (37 faces of 16 crystals), and five elements' mean surface energies within 21% of measurement; compounds' are untested."}, "notes": ["The surface stress is rough: in our test on one face of a metal, it went from 0.8 to 1.9 N/m with the mesh and the thickness.", "The cut breaks 24.6 Dy–B (2.96 to 3.33 Å), 18.5 Dy–Ir (3.04 to 3.19 Å), 6.2 Ir–B (2.07 Å) and 3.1 Ir–Ir (2.73 Å) bonds per nm², for the two new faces together.", "The slab is bare and stoichiometric. A learned potential (PET-OMat) chose its cut and starting positions, from which r²SCAN relaxed it. A reconstruction may have been missed, and no other thickness was tried.", "The values leave out spin–orbit coupling.", "The remaining notes are on the crystal's structure and ground state.", "Dy is calculated as trivalent, with its 4f electrons held in the core, so their moment and levels are left out. Its PAW file is pslibrary's, regenerated with an added f projector that was set by agreement with VASP.", "The ground state's values with spin–orbit coupling are our DFT code's without it, plus the changes that VASP finds in r²SCAN, since our DFT code can't add it with our PAW files that hold 4f electrons in the core."], "values": {"surface_energy_J_per_m2": 1.69, "work_function_eV": 3.54, "tensile_surface_stress_averaged_over_directions_N_per_m": 0.8, "outer_atoms_move_out_from_slab_middle_A": {"Dy": -0.27}}, "structure": {"origin_choice": 2, "cell": {"a": 5.759, "b": 9.271, "c": 10.866}, "sites": [["Dy", "8a", 0.125, 0.125, 0.125], ["Ir", "16g", 0.125, 0.125, 0.4978], ["B", "16f", 0.125, 0.4445, 0.125]], "relaxed_in": "r²SCAN", "starting_structure": "a calculated one from the Materials Project", "slab": {"atoms": 30, "thickness_A": 13.4, "surface_cell": {"a": 5.46, "b": 6.15, "gamma": 104.3}}}, "ground_state": {"method": "r²SCAN", "program": "our DFT code", "energy_above_hull_meV_per_atom": 0, "magnetic_order_without_4f_moments": "none"}, "run_times": {"this_property": ["The learned potential PET-OMat, first guess at the structure, which DFT may not use (10 atoms): 9 s on 4 vCPUs (AMD EPYC).", "The learned potential PET-OMat, screening and relaxations of candidate slabs, 3 runs (at most 112 atoms): from 57 s (1 face) to 4.9 min (13 faces) on 16 vCPUs (AMD EPYC), summing to 6.9 min.", "Our DFT code, r²SCAN relaxation in a fixed cell, 4 runs (cell with vacuum): from 32 s (30 atoms, 42 k-points, 5 steps) to 2.4 min (60 atoms, 28 k-points, 9 steps) on 16 vCPUs (AMD EPYC), summing to 4.8 min.", "Our DFT code, r²SCAN single point, 8 runs: from 16 s (10 atoms, 1,200 k-points) to 1.8 min (60 atoms, 60 k-points, cell with vacuum) on 16 vCPUs (AMD EPYC), summing to 6.5 min.", "Together these used 4.8 vCPU-hours.", "These runs were for 4 cuts of its faces together."]}}